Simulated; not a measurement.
{"formula": "TbBe13", "space_group": "Fm-3c", "property": "orbital make-up of the electronic states", "method": {"name": "r²SCAN, with Löwdin's projections of the states", "program": "our DFT code", "known_error": "In our tests on 61 crystals, our DFT code and VASP agreed within 0.05 eV on a centre and 1 point on a share nine times in ten, but another choice of orbitals often changes a share by 10 to 60% of itself, and typically moves a centre by 0.1 eV, or by 0.3 for an early metal's d and 0.7 for a metal's p."}, "notes": ["Our DFT code projects the states on free atoms' orbitals, made orthogonal by Löwdin's method, and our own script averages over energy, so counts and shares are approximate.", "A shell's centre is the mean energy of the middle 80% of its filled states, over all its element's atoms, and its marks are the means around their 10% and 90% points. Its count includes its share of the bonds, so a formally empty shell has one too.", "Energies are from the Fermi level, and states are counted down to −17 eV. A shell may have gaps between its marks, so its centre is a mean and needn't be a level. Weight in a distant band can pull a mark far out, and the centre too.", "Densities of states are of both spins, and are converged to about 5%, except beside narrow peaks and in dips. Those at the Fermi level are averaged over about 0.1 eV, so beside a steep edge they take in its tail.", "The d shell of Tb is wide enough to take in part of the neighbours' states, so its weight in the filled states and at the Fermi level can be too high.", "The remaining notes are on the crystal's structure and ground state.", "Tb is calculated as trivalent, with its 4f electrons held in the core, so their moment and levels are left out. Its PAW file is pslibrary's, regenerated with an added f projector that was set by agreement with VASP."], "caution": "Some of these results are doubtful; see the notes after them.", "values": {"filled_shells": {"Tb 5d": {"electrons_per_atom": 2.0, "centre_eV": -2.53, "lower_mark_eV": -5.9, "upper_mark_eV": -0.4}}, "states_at_the_fermi_level_per_eV_per_atom": 0.18, "mean_states_per_eV_per_atom_in_ranges_from_the_fermi_level": {"−1.5 to 0 eV": 0.16, "−0.3 to 0 eV": 0.2, "0 to 0.3 eV": 0.2, "0 to 1.5 eV": 0.14}, "shares_at_the_fermi_level_percent": {"Tb 5d": 23, "the rest": 77}, "states_at_the_fermi_level_per_eV_per_atom_of_its_element": {"Tb 5d": 0.58}}, "structure": {"cell": {"a": 10.195}, "sites": [["Tb", "8a", 0.25, 0.25, 0.25], ["Be", "8b", 0, 0, 0], ["Be", "96i", 0, 0.1138, 0.1764]], "relaxed_in": "r²SCAN", "starting_structure": "a calculated one from the Materials Project"}, "ground_state": {"method": "r²SCAN", "program": "our DFT code", "energy_above_hull_meV_per_atom": 0, "magnetic_order_without_4f_moments": "none"}, "notes_on_the_results": {"notes": ["Within 1.5 eV of the Fermi level the density of states, per eV and atom and averaged over about 0.1 eV, is highest (0.32) at −1.45 eV. Within 1.5 eV of the Fermi level it is lowest (0.060) at −0.65 eV.", "The rest of the states lies in shells that aren't named, such as most elements' outer s, or in no orbital, as between the atoms. At the Fermi level it is so large that the named shells are a poor description. Most metals' empty p shells aren't projected on, so their neighbours' counts and shares take in part of that weight."]}, "run_times": {"this_property": ["Our DFT code, r²SCAN single point with density of states (28 atoms, 6×6×6 k-mesh, 11×11×11 k-mesh for the density of states): 12 s on 16 vCPUs (AMD EPYC)."]}}